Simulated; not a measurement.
{"formula": "LiZnAsO4·H2O", "space_group": "Pna2_1", "property": "relaxed structure and formation energy", "method": {"name": "r²SCAN", "program": "dft", "known_error": "On oxides and halides in our tests, it missed measured formation enthalpies by 0.07 eV per atom and volumes by 1% on average. Its competing phases and elements may have used any of our builds. Put on one zero, their energies agreed within 0.13 meV per atom in nine of ten, but about one magnetic run in fifty ended in another state."}, "notes": ["A learned potential took the relaxation's first steps, and DFT finished it. No distortion of lower symmetry was looked for, except any that an order of spins or orbitals brings, so the crystal may be unstable against one.", "The hull is built from a list of measured and predicted phases of these elements, in the same method. Most of those were relaxed by a learned potential and then loosely by DFT, which in a few left the potential's cell as it was.", "The formation energy leaves out zero-point energy, which matters with so much hydrogen.", "A label such as H1 counts that element's sites, in the structure's order.", "Our list of phases has no other structure of this formula, so none was compared.", "The gap in r²SCAN is typically 20 to 30% too narrow, by our tests."], "structure": {"cell": {"a": 11.032, "b": 8.221, "c": 5.098}, "sites": [["Li", "4a", 0.1827, 0.1737, 0], ["Zn", "4a", 0.1222, 0.3685, 0.499], ["H", "4a", 0.0167, 0.9609, 0.3431], ["H", "4a", 0.035, 0.8312, 0.5677], ["As", "4a", 0.1674, 0.5828, 0.9945], ["O", "4a", 0.0182, 0.0838, 1.0028], ["O", "4a", 0.0418, 0.6842, 0.9034], ["O", "4a", 0.1639, 0.3923, 0.867], ["O", "4a", 0.183, 0.5665, 0.3239], ["O", "4a", 0.2115, 0.1803, 0.3694]], "relaxed_in": "r²SCAN", "before_relaxation": {"source": "a measured one from the Crystallography Open Database", "space_group": "Pna2_1", "cell": {"a": 10.863, "b": 8.301, "c": 5.161}, "sites": [["Li", "4a", 0.1823, 0.1787, 0], ["Zn", "4a", 0.1239, 0.3687, 0.4844], ["H", "4a", 0.0145, 0.948, 0.3136], ["H", "4a", 0.0442, 0.8306, 0.5472], ["As", "4a", 0.1721, 0.5766, 0.9747], ["O", "4a", 0.0161, 0.091, 0.9812], ["O", "4a", 0.04, 0.6772, 0.9015], ["O", "4a", 0.1661, 0.3899, 0.8494], ["O", "4a", 0.1923, 0.5653, 0.3065], ["O", "4a", 0.2037, 0.1732, 0.3579]]}}, "values": {"formation_energy_eV_per_atom": -1.537, "energy_above_hull_meV_per_atom": 15, "cohesive_energy_eV_per_atom": 4.02, "band_gap_eV": 4.01, "gap_is_direct": false, "least_direct_gap_eV": 4.11, "density_g_per_cm3": 3.29, "volume_Å3_per_atom": 11.56, "magnetic_order": "none", "dimensions_of_bonding": 3, "is_polar": true, "nearest_neighbours_Å": {"H–O": 0.97, "As–O": 1.68, "Li–O": 1.91, "Zn–O": 1.92}, "neighbours": {"Li": "4 O at 1.91 to 1.96 Å [LiO₄ tetrahedron, angles 99 to 123°]", "Zn": "4 O at 1.92 to 1.97 Å [ZnO₄ tetrahedron, angles 102 to 119°]", "H1 and H2": "1 O at 0.97 Å, facing 1 O at 2.01 to 2.10 Å (O–H···O 136 to 156°)", "As": "4 O (2 at 1.68, 1 at 1.69 and 1 at 1.70 Å) [AsO₄ tetrahedron]", "O1": "2 H at 0.97 Å (109° apart) and 1 Li at 1.96 Å", "O2": "1 As at 1.68 Å and 1 Zn at 1.92 Å (As–O–Zn 126°)", "O3, O4 and O5": "1 As at 1.68 to 1.70 Å, 1 Li at 1.91 to 1.94 Å and 1 Zn at 1.94 to 1.97 Å"}, "shortest_distances_of_other_pairs_Å": {"Li–Zn": 3.08}, "lowest_mixture_of_other_formulas": [{"formula": "LiZnAsO4", "space_group": "R3", "share_of_atoms": 0.7, "formation_energy_eV_per_atom": -1.77, "structure_is_from": "the Materials Project"}, {"formula": "H2O", "space_group": "Cmc2_1", "share_of_atoms": 0.3, "formation_energy_eV_per_atom": -1.045, "structure_is_from": "the Materials Project"}], "energy_above_that_mixture_meV_per_atom": 15}, "measured": ["Measured at an unlisted temperature: a = 10.863 Å, b = 8.301 Å and c = 5.161 Å (Gesing, Zeitschrift für Kristallographie - New Crystal Structures 214, 301, 1999; COD 8101549). The relaxed volume is 0.7% smaller. In the measured cell, the relaxed fractional coordinates put every atom within 0.14 Å of its measured place.", "Measured: volume 11.63 Å³/atom (293 K, diffraction)."], "notes_on_the_results": {"notes": ["Through its 4 O, Li shares corners with 3 Zn and 3 As. Through its 4 O, Zn shares corners with 3 Li and 4 As. Through its 4 O, As shares corners with 3 Li and 4 Zn.", "The formation energy is relative to bcc Li, hcp Zn, H₂ molecules, black As (not its usual form) and O₂ molecules.", "The relaxed crystal is itself among the listed phases, one from the Materials Project, and the Materials Project or the COD lists a sample in its space group.", "No moments survive from a start with parallel spins.", "The band gap is indirect, from the zone-boundary point k = (0, 0.5, 0) to Γ. The least direct gap lies at Γ. Here k is in the reciprocal axes of the conventional cell."]}, "run_times": {"relaxation_and_ground_state": ["The learned potential PET-MAD, first guess at the structure, which DFT may not use (40 atoms): 25 s on 4 vCPUs (Intel Xeon).", "r²SCAN single point, 2 runs (40 atoms): 21 s (24 k-points, spin-polarised) and 23 s (96 k-points) on 16 vCPUs (AMD EPYC).", "r²SCAN relaxation (40 atoms, 24 k-points, 6 steps): 20 s on 16 vCPUs (AMD EPYC).", "r²SCAN single point with band energies, 2 runs (40 atoms, 24 k-points): 12 s (bands at 8 k-points) and 29 s (bands at 57 k-points) on 16 vCPUs (AMD EPYC).", "Together these used 30 vCPU-minutes."]}}